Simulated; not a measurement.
{"formula": "NiAuAs4", "space_group": "P2_1/c", "property": "Mössbauer parameters", "of": {"nucleus": "197Au"}, "method": {"name": "r²SCAN", "program": "dft", "known_error": "Those of linear gold(I) were 11 to 38% too small, and those of square-planar gold(III) up to 1.9 mm/s off, most of all where the measured one is near zero."}, "notes": ["Spin–orbit coupling is left out, which can move the gradients at and beside Au. In our tests it moved some heavy elements' by next to nothing, and Bi's in Bi₂Se₃ by over half.", "The line was fitted to shifts from −1.47 to +2.45 mm/s, so one outside that range may be further off."], "values": {"sites": {"Au": {"isomer_shift_mm_per_s": null, "quadrupole_splitting_mm_per_s": 0.32, "Vzz_1e21_V_per_m2": 2.94, "asymmetry": 0.3, "Vzz_axis": "towards a neighbouring As"}}}, "structure": {"cell": {"a": 5.999, "b": 5.982, "c": 5.987, "beta": 90.22}, "sites": [["Ni", "2a", 0, 0, 0], ["Au", "2d", 0.5, 0, 0.5], ["As", "4e", 0.1009, 0.1271, 0.6277], ["As", "4e", 0.3653, 0.6075, 0.6071]], "relaxed_in": "r²SCAN", "starting_structure": "a guess, made by putting other elements into another crystal's structure, and relaxing or resizing it with learned potentials"}, "ground_state": {"method": "r²SCAN", "program": "dft", "energy_above_hull_meV_per_atom": 30, "magnetic_order": "none"}, "notes_on_the_results": {"notes": ["The parameters are for atoms at rest. Velocities are for the γ ray of 77.3 keV. The splitting has the sign of eQVzz, for the ground level's tabulated quadrupole moment Q of +547 mb (Stone, IAEA, INDC(NDS)-0833, 2021).", "At Au the isomer shift comes out as +2.98 mm/s.", "At Au, a coarser mesh of k-points changes the quadrupole splitting by 0.02 mm/s.", "By Löwdin's projections in the DFT code, Au's d orbitals hold 9.40 electrons, and dxy + dx²−y² − (dxz + dyz)/2 − dz² is −0.02, with z along the axis of Vzz. These counts move charge from anions to cations, so they compare only between sites with like neighbours, and to about 0.03 electron. A positive imbalance makes Vzz more positive, but uneven p orbitals, which aren't counted, often outweigh it.", "The isomer shift is against a source in Pt, from the density at the nucleus by a straight line that is fitted to the measured shifts of 12 sites. It misses those by nearly a fifth of their range, so the shift isn't given as a value."]}, "run_times": {"this_property": ["r²SCAN single point with electric field gradients (12 atoms, 896 k-points): 35 s on 16 vCPUs (Intel Xeon).", "r²SCAN single point with electric field gradients on a coarser k-mesh as a check (12 atoms, 432 k-points): 1.8 min on 4 vCPUs (Intel Xeon).", "r²SCAN single point (12 atoms, 432 k-points): 24 s on 16 vCPUs (AMD EPYC).", "Together these used 23 vCPU-minutes."]}}